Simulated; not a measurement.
{"film": "amorphous Ga–Zn oxide (Ga:Zn = 2:1)", "defect": "one H in an oxygen vacancy", "series": "Single H atoms in oxygen vacancies in amorphous Ga–Zn oxide (Ga:Zn = 2:1), from site to site", "method": "Plane-wave PAW DFT in our DFT code, at the one k-point (¼, ¼, ¼) and at the film's own fixed lattice. r²SCAN found the structures, with the middle of a smooth cutoff at 330 eV in the searches and then at 540 eV. HSE06, DD-PBE0 and HISS are single points at those structures, at 510 eV. DD-PBE0 has 1/ε∞ = 0.313 of exact exchange, by the film's calculated ε∞, and HISS is a double range-separated hybrid. An even number of electrons was relaxed without spin, and then tested for a lower magnetic state in r²SCAN, but in the hybrids only at saddles with a narrow gap. \"HSE06, relaxed\" is no single point, but has each structure converged again in HSE06. At each charge DFT relaxed starting structures about the site, and for a full shell that stayed there a learned potential proposed more. The lowest form at the site was taken, which needn't be the lowest in the cell. Where hops were searched, it then settled, step by step, into any lower minimum that it reaches with its electrons kept, either over less than 0.2 eV or, if that minimum is no hop away, by a way no higher than its lowest hop. Values are for the settled form unless they say otherwise. Only forms with the H on metal were searched, and a hydroxyl beside trapped electrons may lie lower. Further electrons count as the defect's if a metal within 4.2 Å of the H has a good share of them, so their trap may be a new bond beside it. Some starts at −1 moved metals or an O by 1 to 3 Å to make room for one, and how fast such a form arises is unknown. The learned potential followed up only the first round of those starts, and only where that gave a new or lower form. A formation energy has the Fermi level at the conduction edge, counts O from ½O₂ and H from ½H₂ at rest, and has Kumagai and Oba's correction for a charge's images. A level (q/q′) is the Fermi level at which those charges tie. Levels are counted from the same method's conduction edge in the perfect cell, with its atoms at rest, so a negative one is in the gap and a positive one in the band. That edge is at Γ, from a 2×2×2 mesh. Electrons that spread over more than a quarter of the atoms are the band's, and give no value. Atoms' shares and charges, lengths and harmonic wavenumbers are r²SCAN's. A free energy adds the ideal gas and three modes for each atom that comes or goes, and no other change in the film's vibrations or edges. To see whether the glass itself had relaxed, each full shell's form was undone, with any missing O put back in the best of up to 25 holes. A form one hop away wasn't, and may include such a gain. It's the end of one of the lowest few hops, and others may end lower. In, Ga and Zn count as bonded to O within 2.65, 2.35 and 2.5 Å, and to H within 2.45, 2.2 and 2.25. A bond to O is broken or made if it passes that by 0.15 Å on both sides. Coordinates are in Å from the O, the vacant site, the H or the middle of two H.", "film's_making": "The film is modelled by 8 cubic, periodic and stoichiometric cells of 168 atoms, with no surface and no hydrogen of their own. A learned potential cooled each from a melt, at 10 K/ps from 1,900 to 700 K, at no pressure. r²SCAN relaxed the cells to zero pressure, though a cube keeps a shear stress of about 1 GPa, and aged them: it put a vacancy (neutral, and +2) or a proton at each O, or a hydride beside each metal atom, relaxed, undid that and relaxed again, and kept any form that was over 0.04 eV lower with no O–O or metal–metal bond. A wider search can still find lower ones. A sputtered or ALD film isn't made so, and its structure may differ.", "known_errors": "At 34 sites r²SCAN's search was repeated with twice the effort and another seed. Of their 60 forms, 49 kept their energy within 0.05 eV. Seven came out lower, by up to 0.4 eV (about 30% of r²SCAN's gap), and four higher, by up to 0.75. Forms in five compositions were relaxed again in cells eight times as large, in r²SCAN at the lower cutoff and with no new search. Some bare vacancies then gave their electrons to the band, and fell by 0.4 to 1.5 eV (30% of r²SCAN's gap or more), so the small cell can hold forms that a film wouldn't. They were all three neutral ones whose filled level lay within 0.3 eV of the conduction edge, three of 13 from there to 0.7, and seven of nine at +1 within 0.6, but none of 13 deeper forms. With electrons kept at the defect, 39 levels moved by 0.05 eV (root mean square; 4% of that gap), and 81 formation energies by 0.06, but 20 others, in which more than five atoms move over 0.5 Å, by 0.18 (15%). At the same structures, 16 r²SCAN levels differed in VASP by 0.04 eV, and 40 formation energies by 0.07 (root mean squares; 3 and 5% of the gap). From each method's conduction edge, 29 levels lay on average 0.57 eV higher in r²SCAN than in the RPA with G₀W₀'s edge, and 0.40 higher in HSE06 (19 and 14% of G₀W₀'s gap). DD-PBE0's and HISS's differed from the RPA's by 2 and 5% of it (root mean squares), though their gaps are 17% wider. Those tests were made before starts that rearrange the film were added at −1. With about twice the starts, that form's energy then stayed within 0.05 eV at 11 of 16 sites, fell at two, by up to 0.7 eV (about half of r²SCAN's gap), and rose at three, by up to 0.5. In cells eight times as large, 20 forms with two electrons trapped beside one H were relaxed again too. Five of the nine whose filled level lay over r²SCAN's conduction edge or within 0.3 eV of it gave them to the band, but none of 11 deeper ones. With their electrons kept, their levels moved by 0.05 eV (root mean square; 3% of r²SCAN's gap). ", "lab_check": "We found no measured thermodynamic level or formation energy of this defect in an amorphous film, so those and their trends with composition are unchecked. In crystalline ZnO, r²SCAN makes H on an O site a shallow donor, as is observed. Five of hydrogen's harmonic wavenumbers in crystalline ZnO and In₂O₃ were 5.3% from measured ones in r²SCAN (root mean square, with the stretches' anharmonicity taken out), which just misses our bar of 5%. This defect's two were 8% low and 5% high. HSE06's gap of amorphous InGaZnO₄ is 21% under measured ones, and DD-PBE0's and HISS's are 8 to 9% over.", "cell": {"atoms": "Ga48 Zn24 O96", "side_Å": 12.84, "film's_density_g/cm³": 5.08}, "site": "cell 6, site 79 (Ga3), an O that was chosen at random, apart from its cell's others", "that_O_in_the_perfect_film": {"its_metals_(and_how_many_O_each_has)": "Ga at 1.87 Å (4 O), Ga at 1.90 Å (4 O), Ga at 1.94 Å (4 O)", "Bader_charge_e": -1.31, "electron's_potential_energy_over_the_mean_at_O_eV": -0.77, "atoms_within_3.5_Å_xyz": "O 0.00 0.00 0.00; Ga 0.23 1.78 -0.54; Ga 1.59 -0.95 -0.40; Ga -0.93 -0.46 1.63; O 0.58 -0.93 2.51; O 1.97 1.70 -1.07; O 2.80 -0.63 0.95; O 0.13 2.91 0.94; O -2.26 -1.66 1.26; O -3.05 0.58 -0.57; O -1.61 -2.00 -1.86; O -0.95 2.48 -1.72; O -1.59 1.03 2.61; O 2.35 -0.71 -2.15; Zn -2.96 -1.44 -0.59; O 1.74 -2.75 -0.81; Ga 1.88 0.38 2.91"}, "cell's_gap_eV": {"r²SCAN": 2.04, "HSE06": 3.28, "DD-PBE0": 4.63, "HISS": 4.24, "HSE06, relaxed": 3.31}, "calculated_static_permittivity_in_the_correction": 10.4, "charges": [{"charge": "+1", "starting_structures": "29", "hydrogen_is": "H on metal", "hydrogen": [{"nearest_O_Å": 2.415, "its_metals": "Ga at 1.55 Å (3 O), Ga at 2.17 Å (4 O)", "Bader_charge_e": -0.38}], "has_settled_at_another_O_site": {"its_metals_(and_how_many_O_each_has)": "Ga at 1.82 Å (4 O), Ga at 1.88 Å (4 O), Zn at 1.99 Å (4 O)", "Bader_charge_e": -1.3, "electron's_potential_energy_over_the_mean_at_O_eV": 0.14}, "from_the_chosen_site_Å": 1.07, "film's_change": {"furthest_move": "O by 1.67 Å", "move_over_0.5_Å": "7 O, 1 Ga and 1 Zn", "bonds_broken": "3 Ga–O and 2 Zn–O", "bonds_made": "4 Ga–O and 1 Zn–O"}, "atoms_within_3.5_Å_xyz": "H 0.00 0.00 0.00; Ga 1.45 -0.53 0.16; Ga 0.14 2.07 0.61; O 0.17 0.91 2.23; O -0.81 2.33 -0.90; O -1.96 -1.47 -1.09; O 2.40 -0.14 -1.47; O 1.89 2.15 0.00; O 1.71 -2.30 -0.25; O 2.59 -0.19 1.56; Ga -1.31 0.01 2.91; Zn -3.19 -0.81 0.25; Zn -1.90 -0.41 -2.69; Ga 2.47 1.68 -1.71; O -3.22 1.18 0.36; O -0.26 0.36 -3.43", "H's_wavenumbers_cm⁻¹": [1926, 826, 637], "formation_energy_eV": {"r²SCAN": 4.33, "HSE06": 4.49, "DD-PBE0": 5.14, "HISS": 5.13, "HSE06, relaxed": 4.51}, "of_which_the_images'_correction_in_r²SCAN_eV": 0.07, "formation_energy_at_the_chosen_site,_before_it_settles_eV": {"r²SCAN": 4.43, "HSE06": 4.63, "DD-PBE0": 5.29, "HISS": 5.4, "HSE06, relaxed": 4.65}, "to_add_for_a_free_energy_eV": {"note": "Those two gases can't be in equilibrium together. In H₂, water sets a far lower potential for O, which wasn't calculated."}}, {"charge": "0", "starting_structures": "11, of which 1 gave electrons to the conduction band and 1 trapped their charge elsewhere in the film", "hydrogen_is": "H on metal", "hydrogen": [{"nearest_O_Å": 2.624, "its_metals": "Ga at 1.60 Å (3 O), Ga at 2.00 Å (3 O)", "Bader_charge_e": -0.41}], "trapped_electrons": {"of_the_highest_filled_level": "Ga with 3 O has 19% (and gains 0.36 e), Ga with 3 O has 17% (and gains 0.37 e)", "closest_of_those_metals": "Ga–Ga at 3.06 Å, against 3.33 in the perfect film"}, "from_the_chosen_site_Å": 0.68, "film's_change": {"furthest_move": "O by 0.30 Å"}, "trapped_electrons'_Kohn–Sham_level_eV": {"r²SCAN": -0.86, "HSE06": -1.53, "DD-PBE0": -2.71, "HISS": -2.16, "HSE06, relaxed": -1.5}, "formation_energy_eV": {"r²SCAN": 5.16, "HSE06": 5.09, "DD-PBE0": 5.18, "HISS": 5.45, "HSE06, relaxed": 5.09}}, {"charge": "−1", "starting_structures": "54, of which 3 gave electrons to the conduction band, 5 went to another place or bonding and 1 trapped their charge elsewhere in the film", "hydrogen_is": "H on metal", "hydrogen": [{"nearest_O_Å": 2.536, "its_metals": "Ga at 1.52 Å (3 O)", "Bader_charge_e": -0.37}], "trapped_electrons": {"of_the_highest_filled_level": "Ga with 3 O has 19% (and gains 0.65 e), Ga with 3 O has 17% (and gains 0.58 e)", "closest_of_those_metals": "Ga–Ga at 2.55 Å, against 3.33 in the perfect film"}, "from_the_chosen_site_Å": 1.26, "film's_change": {"furthest_move": "O by 0.61 Å", "move_over_0.5_Å": "1 O"}, "atoms_within_3.5_Å_xyz": "H 0.00 0.00 0.00; Ga 1.52 -0.11 -0.02; Ga -1.12 1.04 1.89; O -1.91 -0.82 -1.45; Ga -0.23 2.73 0.19; O 2.07 -1.84 -0.39; O 2.24 0.31 -1.78; O 0.33 0.37 2.84; O 2.66 0.42 1.31; O -2.45 -0.27 1.69; O 1.52 2.69 -0.56; Zn -3.20 -0.24 -0.14; Ga -1.53 -2.58 -1.66; O -0.58 -3.37 -0.35", "H's_wavenumbers_cm⁻¹": [2076, 681, 537], "trapped_electrons'_Kohn–Sham_level_eV": {"r²SCAN": -1.25, "HSE06": -2.03, "DD-PBE0": -3.22, "HISS": -2.7, "HSE06, relaxed": -1.98}, "formation_energy_eV": {"r²SCAN": 4.47, "HSE06": 4.07, "DD-PBE0": 3.6, "HISS": 4.03, "HSE06, relaxed": 4.04}, "of_which_the_images'_correction_in_r²SCAN_eV": 0.14, "to_add_for_a_free_energy_eV": {"for its H, against 0.05 bar of H₂": {"100 °C": 0.32}, "note": "Those two gases can't be in equilibrium together. In H₂, water sets a far lower potential for O, which wasn't calculated."}}], "level_(+1/−1)_from_the_conduction_edge_eV": {"r²SCAN": 0.07, "HSE06": -0.21, "DD-PBE0": -0.77, "HISS": -0.55, "HSE06, relaxed": -0.23}, "stable_charge_at_the_conduction_edge,_before_any_hop": {"r²SCAN": "+1", "HSE06": "−1", "DD-PBE0": "−1", "HISS": "−1", "HSE06, relaxed": "−1"}, "those_methods_agree_on_it": false, "formation_energy_of_this_site's_vacancy_with_no_H,_before_any_settling_elsewhere,_by_charge_eV": {"+2": {"r²SCAN": 5.1, "HSE06": 5.56, "DD-PBE0": 6.81, "HISS": 6.8, "HSE06, relaxed": 5.59}, "0": {"r²SCAN": 4.32, "HSE06": 4.23, "DD-PBE0": 4.4, "HISS": 4.76, "HSE06, relaxed": 4.23}}, "energy_of_filling_it_from_H₂,_for_each_H,_with_electrons_at_the_conduction_edge_eV": {"from charge 0 to +1": {"r²SCAN": 0.12, "HSE06": 0.4, "DD-PBE0": 0.89, "HISS": 0.63, "HSE06, relaxed": 0.42}, "from charge +2 to +1": {"r²SCAN": -0.67, "HSE06": -0.92, "DD-PBE0": -1.52, "HISS": -1.4, "HSE06, relaxed": -0.94}}, "notes": ["At charge +1, it settled outside the places or the bonding that were searched, and the values are for where it went.", "At charge −1, a start whose charge was trapped further off, and so doesn't count as this defect's, lay 0.4 eV lower in the search."], "note_on_the_runs": "A run of rough relaxations has up to four, with the time of all and the steps of the longest.", "run_times": ["rough r²SCAN relaxations of a search, in our DFT code, 48 runs (168 atoms): 72 to 3,349 s each on 4 vCPUs (AMD EPYC, Intel Xeon).", "relaxations with a learned potential, and not DFT, 2 runs (168 atoms): 6 s each on one shared H100.", "rough r²SCAN relaxations of a search, in our DFT code, 7 runs (168 atoms): 122 to 1,289 s each on 8 vCPUs (AMD EPYC 9755, Intel Xeon).", "r²SCAN relaxation and single point, in our DFT code, 2 runs (168 atoms): 210 to 246 s each on 8 vCPUs (AMD EPYC).", "single points in HSE06, DD-PBE0, HISS, with the search for lower states, in our DFT code, 5 runs (168 atoms): 45 to 142 s each on one H100.", "HSE06 relaxation and single point, in our DFT code, 5 runs (168 atoms): 22 to 48 s each on one H100.", "r²SCAN force constants by finite differences, in our DFT code, 3 runs (168 atoms): 172 to 414 s each on 8 vCPUs (AMD EPYC, AMD EPYC 9755, Intel Xeon).", "r²SCAN relaxation and single point, in our DFT code, 3 runs (168 atoms): 12 to 15 s each on one H100.", "rough r²SCAN relaxations of a search, in our DFT code, 2 runs (168 atoms): 10 to 12 s each on one H100.", "the molecule O₂ in each method, in our DFT code (2 atoms): 43 s on one H200.", "the molecule H₂ in each method, in our DFT code (2 atoms): 56 s on one H200.", "single points in r²SCAN, HSE06, DD-PBE0, HISS, with the search for lower states, in our DFT code (168 atoms): 120 s on one H100.", "single points in HSE06, with the search for lower states, in our DFT code (168 atoms): 36 s on one H100."]}